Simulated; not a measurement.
{"formula": "FeSi4P4", "space_group": "P1", "property": "refractive index and optical absorption", "method": {"name": "r²SCAN by independent particles, moved to HSE06's gap, without excitons, local fields, phonons or spin–orbit coupling", "program": "dft", "known_error": "In our tests on 54 crystals with direct gaps over 1.2 eV, it missed the refractive index measured below the gap by 3% on average, while Abbe numbers were about a quarter too high, and absorption near the edge was often only half the measured."}, "notes": ["The onsets share the error of HSE06's gap. In our tests on eight compounds of Cr, Fe, Co or Ni without moments, HSE06's gap was always wider than the measured one, by 0.5 to 2.3 eV, about as much as it lay above plain r²SCAN's.", "Coordinates of k are in the reciprocal axes of the conventional cell.", "The remaining notes are on the crystal's structure and ground state.", "The gap in r²SCAN is typically 20 to 30% too narrow, by our tests."], "caution": "Some of these results are doubtful; see the notes after them.", "structure": {"cell": {"a": 4.873, "b": 5.545, "c": 6.06, "alpha": 85.34, "beta": 68.37, "gamma": 70.38}, "sites": [["Fe", "1a", 0, 0, 0], ["Si", "1a", 0.2385, 0.3382, 0.4311], ["Si", "1a", 0.3459, 0.5999, 0.8853], ["Si", "1a", 0.681, 0.7771, 0.2165], ["Si", "1a", 0.8474, 0.9715, 0.6973], ["P", "1a", 0.1568, 0.0113, 0.3091], ["P", "1a", 0.3296, 0.2194, 0.7687], ["P", "1a", 0.6341, 0.3998, 0.1177], ["P", "1a", 0.7638, 0.6423, 0.5646]], "relaxed_in": "r²SCAN", "starting_structure": "a calculated one from the Materials Project"}, "values": {"refractive_index_at_long_wavelengths": 3.61, "electronic_permittivity": 13.0, "refractive_index_at_589_nm": 4.13, "refractive_index_at_589_nm_by_polarisation": {"at 23° from c": 4.02, "nearly perpendicular to the ac plane": 4.1, "at 45° from a": 4.26}, "birefringence_at_long_wavelengths": 0.158, "birefringence_at_589_nm": 0.24, "abbe_number": null, "onset_of_direct_absorption_at_1_per_μm_eV": 2.35, "onset_above_band_gap_eV": 0.48, "onset_of_direct_absorption_at_10_per_μm_eV": 2.67, "direct_absorption_at_589_nm_per_μm": 0.055, "efficiency_of_an_ideal_solar_cell_0.5_μm_thick_by_direct_absorption_percent": 13.0}, "ground_state": {"method": "r²SCAN", "program": "dft", "energy_above_hull_meV_per_atom": 0, "magnetic_order": "none"}, "notes_on_the_results": {"notes": ["Every transition is moved up by 0.60 eV, which makes the least direct gap 2.10 eV, as in HSE06. The band gap in HSE06 is 1.87 eV, and without phonons nothing is absorbed between the two.", "The transition across r²SCAN's least direct gap, at a point near k = (0.07, 0.03, −0.36), is weak: its Kane energy 2|p|²/m is 0.05 eV, as a mean over polarisations. The first transition at that point whose mean Kane energy is 1 eV or more lies 1.59 eV higher.", "Some polarisation reaches 1 per μm at 2.31 eV, and at 2.40 eV all of them do, a spread of 0.09 eV.", "Up to 9 eV, the mean ε₂, smoothed, has a peak of 24 at 4.7 eV.", "Light of 589 nm lies above the direct gap, so the index there is the real part of a complex one, which we haven't tested and which can change fast with the wavelength. The mean index rises by 0.6196 from 656 to 486 nm, for an Abbe number of 5.1, which doesn't count, since the crystal absorbs at or near those wavelengths.", "Sunlight (AM1.5G) offers 17.8 mA/cm² above the band gap of 1.87 eV, of which a film 500 nm thick on a mirror, with no reflection at its front, absorbs 9.1. With only the radiative loss of a perfect absorber with that gap, a film's efficiency would be 13.0%.", "If this gap lies between the filled and the empty d levels of Fe, HSE06 may overstate it, since in pyrite it sets such levels over 1 eV farther apart than GW does (Zhang and Jiang, 2021, Front. Chem. 9, 747972). The onsets would then be too high, and the index too low."]}, "run_times": {"this_property": ["HSE06 single point with band energies (9 atoms, 120 k-points, bands at 8 k-points): 1.7 min on 16 vCPUs (AMD EPYC).", "r²SCAN single point with independent-particle optics, 2 runs (9 atoms, 140 k-points): 31 s (1 k-point for the optics, 19 empty bands) and 2.2 min (35 empty bands) on 4 vCPUs.", "Together these used 38 vCPU-minutes."]}}